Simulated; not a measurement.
{"formula": "Nb", "space_group": "Im-3m", "property": "sound speeds, the Debye temperature, and rough estimates of the thermal conductivity", "method": {"name": "Christoffel's equation for sound, starting from the crystal as relaxed in MS2", "program": "VASP 6.6.1", "run_in": "MS2", "by_quantity": ["Debye temperature, longitudinal speed of sound, transverse speed of sound: MS2, from the elastic constants"], "in_general": "The elastic constants, from strained cells in the ground state's own method, give the speeds and the Debye temperature. Cahill's model gives the conductivity of a glass, and Slack's formula a rough one for the crystal, with no scattering calculated and the anharmonicity guessed from Poisson's ratio. In our test on 51 measured crystals, with r²SCAN's elastic constants, Slack's was typically off by a factor of 2.6, either way. The ground state's own program gives the stresses. Our own scripts fit the elastic constants to them, and apply the published formulas."}, "values": {"longitudinal_sound_speed_of_a_polycrystal_in_km/s": 4.96, "shear_sound_speed_of_a_polycrystal_in_km/s": 1.7, "Debye_mean_of_the_sound_speeds_in_km/s": 1.84, "highest_sound_speed_in_any_direction_in_km/s": 5.44, "lowest_sound_speed_in_any_direction_in_km/s": 1.24, "acoustic_impedance_of_a_polycrystal_in_MRayl": 43.0, "Debye_temperature_from_the_elastic_constants_in_K": 210, "least_lattice_thermal_conductivity_at_300_K_by_Cahill's_model_in_W/(m_K)": 0.62, "lattice_thermal_conductivity_at_300_K_by_Slack's_formula_in_W/(m_K)": null}, "structure": {"cell": {"a": 3.29}, "sites": [["Nb", "2a", 0, 0, 0]], "relaxed_in": "MS2", "starting_structure": "a measured one from the Crystallography Open Database"}, "notes_on_the_results": {"notes": ["Sound, from the elastic constants by VASP's MS2: in a polycrystal 4.96 km/s lengthwise and 1.70 in shear, from a bulk modulus of 180 GPa, a shear modulus of 25.1 GPa and a density of 8.67 g/cm³. Its acoustic impedance is 43.0 MRayl.", "The three waves' speeds in km/s are 5.44, 1.24 and 1.24 along a. Over all directions they range from 1.24 to 5.44.", "Debye temperature: 210 K, from a mean speed of 1.84 km/s, which is over the single crystal's directions and weights the slowest waves most.", "Cahill's model gives 0.62 W/(m K) at 300 K for the conductivity that its lattice would have as a glass, which is roughly the least that it could have.", "In MS2 it is a metal, whose electrons carry and scatter heat, so Slack's estimate is left out."]}, "run_times": {"this_calculation": ["The learned potential PET-OMat, finite-difference Hessian to precondition DFT's relaxation, 2 runs (1 atom): 1 s each on 4 vCPUs (Intel Xeon).", "VASP, MS2 relaxation in a fixed cell for the elastic constants, 2 runs (1 atom, 29×29×29 k-mesh, 1 step): 3.0 to 3.2 min each on 16 vCPUs (Intel Xeon).", "Together these used 98 vCPU-minutes."]}}